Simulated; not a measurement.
{"formula": "BaSrVF6", "space_group": "P-31c", "property": "surface energy and band edges", "of": {"face": "(1 0 -1 2)", "termination": "F, with 2 F at 0.18 Å beneath it as cut"}, "method": {"name": "r²SCAN+U (U = 1 eV on V) on a slab", "program": "dft"}, "notes": ["The cut breaks 4.5 Ba–F (2.61 Å), 2.3 Sr–F (2.41 Å) and 2.3 V–F (2.10 Å) bonds per nm², for the two new faces together.", "With a U, the d or f electrons at a face may have several states, and no other was sought.", "The slab is bare and stoichiometric. A learned potential (PET-OMat) chose its cut and starting positions, from which r²SCAN+U relaxed it.", "The remaining notes are on the crystal's structure and ground state.", "In our tests on five chlorides and bromides, the gap in r²SCAN with a U was up to 1.5 eV too narrow. We have tested no fluoride, whose gap may be several eV too narrow.", "r²SCAN+U can choose the wrong magnetic order, or give one to a crystal that really has none."], "caution": "Some of these results are doubtful; see the notes after them.", "values": {"surface_energy_J_per_m2": null, "ionisation_energy_eV": null, "electron_affinity_eV": null}, "structure": {"cell": {"a": 5.943, "c": 10.785}, "sites": [["Ba", "2b", 0, 0, 0], ["Sr", "2c", "1/3", "2/3", 0.25], ["V", "2d", "2/3", "1/3", 0.25], ["F", "12i", 0.0394, 0.3748, 0.6416]], "relaxed_in": "r²SCAN+U (U = 1 eV on V)", "starting_structure": "a calculated one from the Alexandria database", "slab": {"atoms": 54, "thickness_A": 11.2, "surface_cell": {"a": 5.94, "b": 14.91, "gamma": 90.0}}}, "ground_state": {"method": "r²SCAN+U", "program": "dft", "energy_above_hull_meV_per_atom": 101, "magnetic_order": "ferromagnetic", "kind_of_order_is_decided_in_this_method": false}, "notes_on_the_results": {"notes": ["More than 3.5 Å below the face, neighbouring atoms move 0.7 Å against each other as the slab relaxes, so it may no longer be a piece of this crystal. So its figures are unreliable, and none is given as a value.", "The remaining notes are on the crystal's structure and ground state.", "The magnetic order is undecided, since the lowest states are too close to rank with confidence.", "The gap depends on the order: in r²SCAN+U and on the same k-points, another state, with opposed spins and no net moment, has a gap that is 0.09 eV wider."], "on_the_method": {"known_error": "None applies, since it gives no value."}}, "run_times": {"this_property": ["The learned potential PET-OMat, first guess at the structure, which DFT may not use (18 atoms): 10 s on 4 vCPUs (Intel Xeon).", "The learned potential PET-OMat, screening and relaxations of candidate slabs, 4 runs: from 89 s (at most 96 atoms, 1 face) to 7.4 min (at most 96 atoms, 12 faces) on 16 vCPUs (AMD EPYC), summing to 18 min.", "r²SCAN+U relaxation in a fixed cell, 6 runs (6 k-points, spin-polarised, cell with vacuum): from 34 s (36 atoms, 8 steps) to 3.8 min (54 atoms, 10 steps) on 16 vCPUs, summing to 8.8 min.", "r²SCAN+U single point, 8 runs (spin-polarised): from 21 s (36 atoms, 8 k-points, cell with vacuum) to 1.8 min (54 atoms, 8 k-points, cell with vacuum) on 16 vCPUs, summing to 8.2 min.", "r²SCAN+U single point, 2 runs (18 atoms, spin-polarised): 61 s (40 k-points) and 82 s (56 k-points) on 4 vCPUs (Intel Xeon).", "r²SCAN+U single point with band energies, 2 runs (8 k-points, bands at 22 k-points, spin-polarised, cell with vacuum): 3.3 min (54 atoms) and 6.2 min (72 atoms) on 16 vCPUs.", "r²SCAN+U single point with band energies (18 atoms, 32 k-points, bands at 1 k-point, spin-polarised): 38 s on 4 vCPUs (Intel Xeon).", "HSE06 single point, 2 runs (spin-polarised): 39 s (18 atoms, 32 k-points) and 6.1 min (36 atoms, 6 k-points, cell with vacuum) on 16 vCPUs.", "Together these used 14 vCPU-hours.", "These runs were for 4 cuts of its faces together."]}}